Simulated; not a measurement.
{"formula": "AgGeO3", "space_group": "Pmma", "property": "band gap", "method": {"name": "HSE06, without phonons or spin–orbit coupling", "program": "dft", "known_error": "We have no test on such magnets, and in our tests on 44 magnetic insulators of 3d metals HSE06 missed the measured gap by 0.7 eV on average."}, "notes": ["Whether the gap is direct is judged in the zone of the magnetic cell, which is twice as large as the crystal's primitive cell and folds its bands.", "The remaining notes are on the crystal's structure and ground state.", "r²SCAN+rVV10 can choose the wrong magnetic order, or give one to a crystal that really has none."], "caution": "The crystal's structure or ground state is in some doubt; see the notes after the results.", "values": {"band_gap_eV": 2.16, "gap_type": "indirect", "least_direct_gap_eV": 2.27, "sizes_of_the_largest_moments_within_atomic_spheres_μB": {"Ag": 0.52}}, "structure": {"cell": {"a": 10.714, "b": 3.172, "c": 3.759}, "sites": [["Ag", "2a", 0, 0, 0], ["Ge", "2f", 0.25, 0.5, 0.4265], ["O", "2e", 0.25, 0, 0.6547], ["O", "4j", 0.1094, 0.5, 0.19]], "relaxed_in": "r²SCAN+rVV10", "starting_structure": "a calculated one from the Alexandria database"}, "ground_state": {"method": "r²SCAN+rVV10", "program": "dft", "energy_above_hull_meV_per_atom": 145, "band_gap_eV": 0.68, "magnetic_order": "antiferromagnetic"}, "notes_on_the_results": {"notes": ["The remaining notes are on the crystal's structure and ground state.", "The crystal's relaxation moved far from the starting structure.", "Started from a learned potential's guess instead, DFT relaxes the crystal into another form, with space group Pmma and 12.67 Å³ per atom, which is 10 meV per atom lower.", "Another structure of this formula, one from the Materials Project in space group Pmma too but with its atoms arranged differently, lies 40 meV per atom below the crystal."]}, "run_times": {"this_property": ["HSE06 single point with band energies (20 atoms, 30 k-points, bands at 11 k-points, spin-polarised): 46 s on 16 vCPUs (AMD EPYC)."]}}